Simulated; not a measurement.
{"fragment": "OOH", "formula": "HO2", "face": "Cu(111)", "about": "Part of a network of reactions for the thermal atomic layer deposition of Cu on itself. The slab was cut from the crystal at rev-vdW-DF2's lattice (a = 3.608 Å), and is 6.2 Å thick, with its lowest 50% of atoms held. In rev-vdW-DF2's tests of this slab with Cl, CO and an adatom, a finer k-mesh than the energies' moved an energy of adsorption by up to 0.02 eV (1.4%), a wider cell (where the site was the same) by 0.03 eV (2.2%), and more held layers by 0.04 eV (3.0%), where the percentages are of those energies' mean size.", "method": "Plane-wave PAW DFT. rev-vdW-DF2 made the structures and vibrations, from starts that learned potentials proposed, and r²SCAN+rVV10, optB88-vdW and RPBE are single points on those structures. optB88-vdW is close kin to rev-vdW-DF2, so their agreement shows little, and RPBE has no dispersion, so it binds large fragments too weakly. A star marks what is adsorbed. Each fragment is alone in its cell on a clean face, where a film that grows is crowded and rough. Energies are electronic, with no zero-point energy unless they say so. The slab is Cu64, with its lowest 32 atoms held, in a cell of 0.90 nm² by 22.5 Å, with a dipole correction. Its k-mesh is 2×2 shifted for structures and 4×4 shifted for energies, which are extrapolated from a Gaussian smearing of 0.2 eV. Each energy had a search for lower electronic states. rev-vdW-DF2's also tested for a magnet, and the other methods have spin only where it found one. Free molecules and solids were relaxed in rev-vdW-DF2 too, in cells and meshes of their own, and each method has one cutoff for them and the slab. Atoms count as bonded within 1.22 times the sum of their covalent radii plus 0.1 Å, and hollows of different stacking aren't told apart. Wavenumbers are with the slab held still, so by the reduced mass the stretch of a bond to one of its atoms is too low, by up to about half where that atom is much the lighter.", "search": "The learned potential PET-MAD relaxed 40 starts, which were made by docking it at random sites. It then tried 16 changes to the lowest. Another learned potential relaxed 96 more starts. DFT relaxed 3 of the proposed structures.", "known_errors": ["Against 9 binding energies of H, O and small molecules on Ru, Rh and Ir, derived from measurements, the mean absolute error was 0.33 eV (29% of the mean size) in rev-vdW-DF2, 0.49 (43%) in r²SCAN+rVV10, 0.33 (29%) in optB88-vdW and 0.29 (25%) in RPBE. In rev-vdW-DF2, all of them were too strong. RPBE's error is mostly that of NH₃ and two alkanes, which it binds too weakly or not at all. In rev-vdW-DF2, 7 differences between them of over 0.2 eV (0.61 on average) were 25% off, and 100% had the right sign. So rev-vdW-DF2 missed our pass mark (0.2 eV and 25%, with differences under 50% off and 85% right in sign). Trends between faces are barely tested. No measured case had a halogen, a precursor or a large ligand, or was on Mo or a compound.", "A random 75 early fragments were searched again, about three times as hard and from another seed. In rev-vdW-DF2 that found a state over 0.1 eV lower (3% of a mean formation energy) in 6 of them, by at most 0.8 eV. The larger ones among them had had about 50 to 65 starts on PET-MAD, where later ones have 112."], "first_starts_that_became_something_else_on_PET-MAD": {"OH* + O*": 4}, "formation_energy_eV": {"reaction": "2 H2O(g) → OOH* + 1.5 H2(g)", "rev-vdW-DF2": 3.16, "r²SCAN+rVV10": 3.08, "optB88-vdW": 3.04, "RPBE": 3.88, "range": "0.84 eV, 26% of their mean size (0.12 eV without RPBE)", "signs": "agree"}, "in_rev-vdW-DF2": {"bonded": "O to 2 Cu; O to 1 Cu", "bonds_to_the_slab_Å": {"O1–Cu(s)": [1.98, 1.99], "O2–Cu(s)": [2.11]}, "own_bonds_Å": {"O1–O2": 1.57, "O2–H3": 0.98}, "bader_charge_e": -0.65, "bader_charges_e": {"O1": -0.56, "O2": -0.65, "H3": 0.56}, "work_function_eV": {"clean": 5.02, "with_it": 4.86}, "d_band_centre_of_the_bonded_atoms_when_clean_eV": -2.44, "largest_move_of_a_slab_atom_Å": 0.12, "wavenumbers_cm-1": "131 142 227 287 293 466 482 1116 3559", "poses_and_their_eV_above_it_on_the_structures_mesh": [["O to 2 Cu; O to 1 Cu", 0.0], ["O to 3 Cu", 0.08], ["O to 3 Cu", 0.15]], "structure_Å": "O1 0.00 0.00 1.53; O2 -1.32 0.69 2.02; H3 -0.94 1.44 2.52; Cu(s) 0.78 1.08 0.05; Cu(s) -0.54 -1.21 0.05; Cu(s) -1.92 1.13 0.05"}, "run_times": ["a search for a fragment's poses with the learned potential PET-MAD (67 atoms): 192 s on 16 vCPUs (Intel Xeon).", "relaxations with a learned potential, and not DFT (67 atoms): 10 s on one shared H100.", "rev-vdW-DF2 relaxation of a slab, 4 runs (64 to 67 atoms): 33 to 171 s each on 16 vCPUs (AMD EPYC, Intel Xeon).", "rev-vdW-DF2 single point on a slab, with a search for lower electronic states, 4 runs (64 to 67 atoms): 61 to 462 s each on 16 vCPUs (AMD EPYC, Intel Xeon).", "r²SCAN+rVV10 single point on a slab, with a search for lower electronic states, 2 runs (64 to 67 atoms): 156 to 207 s each on 16 vCPUs (AMD EPYC).", "optB88-vdW single point on a slab, with a search for lower electronic states, 2 runs (64 to 67 atoms): 51 to 106 s each on 16 vCPUs (AMD EPYC).", "RPBE single point on a slab, with a search for lower electronic states, 2 runs (64 to 67 atoms): 42 to 49 s each on 16 vCPUs (AMD EPYC).", "rev-vdW-DF2 force constants of an adsorbate by finite differences in the DFT code (67 atoms): 310 s on 16 vCPUs (AMD EPYC)."]}